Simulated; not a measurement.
{"formula": "Tl3PbCu2F9", "space_group": "C2/m", "property": "magnetic ground state among collinear orders", "method": {"name": "r²SCAN", "program": "dft", "known_error": "On insulators without a U in our tests, it told rightly whether a magnet has a net moment or is an antiferromagnet in 124 of 135, missed measured ordered moments by 0.4 μB on average, and gave an order to 9 of 22 that really have none. Its competing phases and elements may have used any of our builds. Put on one zero, their energies agreed within 0.13 meV per atom in nine of ten, but about one magnetic run in fifty ended in another state."}, "notes": ["The moments are spins alone, and a site's is that within a sphere whose radius is about 0.4 of its atom's shortest bond.", "A label such as Cu1 counts that element's sites, in the structure's order.", "The values with spin–orbit coupling rest on a further run, with no atom moved and the spins started along c. All the others leave it out."], "caution": "Some of these results are doubtful; see the notes after them.", "structure": {"cell": {"a": 18.58, "b": 5.936, "c": 10.425, "beta": 121.98}, "sites": [["Tl", "2a", 0, 0, 0], ["Tl", "2d", 0, 0.5, 0.5], ["Tl", "4i", 0.1226, 0, 0.459], ["Tl", "4i", 0.3314, 0, 0.0033], ["Pb", "4i", 0.2488, 0, 0.2759], ["Cu", "4i", 0.0898, 0, 0.7664], ["Cu", "4i", 0.4376, 0, 0.782], ["F", "2b", 0, 0.5, 0], ["F", "2c", 0, 0, 0.5], ["F", "4i", 0.1852, 0, 0.0229], ["F", "4i", 0.379, 0, 0.5727], ["F", "8j", 0.0182, 0.2329, 0.7742], ["F", "8j", 0.1405, 0.2567, 0.2193], ["F", "8j", 0.1565, 0.2277, 0.7471]], "relaxed_in": "r²SCAN", "starting_structure": "a calculated one from the Alexandria database"}, "values": {"magnetic_order": "antiferromagnetic", "kind_of_order_is_decided_in_this_method": true, "net_moment_μB_per_formula_unit": 0.0, "site_moments_μB": {"Cu1": [0.74, -0.74], "Cu2": [0.73, -0.73], "F5": [0.04, -0.04], "F7": [0.06, -0.06], "F4": [0.08, -0.08]}, "with_spin_orbit": {"sizes_of_spin_moments_μB": {"Cu": 0.73}}, "without_it_on_the_same_k_points": {"sizes_of_spin_moments_μB": {"Cu": 0.73}}, "list_of_orders_from_another_structure_or_filling": [{"order": "parallel spins", "energy_meV_per_magnetic_atom": 0}, {"order": "spins opposed in none of the Cu–Cu pairs at 4.14 Å and all at 6.44 Å", "energy_meV_per_magnetic_atom": 13.0}, {"order": "spins opposed in 1/6 of the Cu–Cu pairs at 4.14 Å and 1/3 at 6.44 Å", "energy_meV_per_magnetic_atom": 24}, {"order": "spins opposed in 1/3 of the Cu–Cu pairs at 4.14 Å and 2/3 at 6.44 Å", "energy_meV_per_magnetic_atom": 36}, {"order": "spins opposed in all of the Cu–Cu pairs at 4.14 Å and none at 6.44 Å", "energy_meV_per_magnetic_atom": 145}, {"order": "the ground state's order (spins opposed in all of the Cu–Cu pairs at 4.14 Å and all at 6.44 Å)", "energy_meV_per_magnetic_atom": 177}]}, "ground_state": {"method": "r²SCAN", "program": "dft", "energy_above_hull_meV_per_atom": 40}, "notes_on_the_results": {"notes": ["By their coarse meshes of k-points, the list's energies can be several meV off.", "The runs in the list of orders had another structure, spin state or filling of the orbitals than the ground state, so their energies don't measure the coupling of its spins.", "The crystal's relaxation began in space group P-3m1 with 15 atoms in the primitive cell, and didn't keep that symmetry.", "Spins are opposed in all of the Cu2–Cu2 pairs at 3.86 Å and in all of the Cu1–Cu2 pairs at 4.16 Å. The spins form alternating (100) layers, 2.4 to 5.5 Å apart. The pairs that F bridges at over 140° are Cu–F–Cu at 3.86 to 4.73 Å (179 to 180°), all opposed.", "This is the lowest state found from ten collinear starts. The list's distances and energies, per Cu, are from rougher runs with fewer k-points, on the structure to which parallel spins first relaxed. With the two compared states relaxed and with the full k-points, this state lies 21 meV per Cu below parallel spins. The list leaves out further states, from +40 up.", "This order ends lower than in the list, after a relaxation that strains the crystal by up to 3.3% and shifts atoms by up to 0.58 Å.", "Parallel spins gain 109 meV per Cu by a distortion that changes the crystal's symmetry, to which an opposed order led, and the comparison allows for that.", "Without a U, the gap in r²SCAN of a compound with moments on an open d shell can be several times too narrow."]}}